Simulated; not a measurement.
{"formula": "NiSnF4", "space_group": "P-1", "property": "relaxed structure and formation energy", "method": {"name": "r²SCAN+U (U = 2.4 eV on Ni)", "program": "dft", "known_error": "On oxides and halides with a U in our tests, it missed measured formation enthalpies by 0.03 eV per atom and volumes by 1% on average. Its competing phases and elements may have used any of our builds. Put on one zero, their energies agreed within 0.13 meV per atom in nine of ten, but about one magnetic run in fifty ended in another state."}, "notes": ["A learned potential took the relaxation's first steps, and DFT finished it. No distortion of lower symmetry was looked for, except any that an order of spins or orbitals brings, so the crystal may be unstable against one.", "The values with spin–orbit coupling rest on a further run, with no atom moved and the spins started along c. All the others leave it out.", "The hull is built from a list of measured and predicted phases of these elements, in the same method. Most of those were relaxed by a learned potential and then loosely by DFT, which in a few left the potential's cell as it was.", "The energies of the metals with a U, and of O₂, F₂ and Cl₂, each have a shift that is fitted to measured formation enthalpies.", "In our tests on fluorides of Cr and Co, the method favoured the metal's higher valence by about 0.2 eV per metal atom, which bears on the energy above the hull.", "A label such as Ni1 counts that element's sites, in the structure's order.", "The formation energy is relative to Ni's fitted energy, grey Sn and F₂'s fitted energy.", "Our list of phases has no other structure of this formula, so none was compared.", "Its gap is called direct or indirect in the zone of the magnetic cell, which is twice as large as the crystal's primitive cell and folds its bands.", "In our tests on five chlorides and bromides, the gap in r²SCAN with a U was up to 1.5 eV too narrow. We have tested no fluoride, whose gap may be several eV too narrow.", "r²SCAN+U can choose the wrong magnetic order, or give one to a crystal that really has none."], "values": {"formation_energy_eV_per_atom": -2.342, "energy_above_hull_meV_per_atom": 22, "band_gap_eV": 3.53, "gap_is_direct": false, "least_direct_gap_eV": 3.57, "density_g_per_cm3": 5.24, "volume_Å3_per_atom": 13.39, "magnetic_order": "antiferromagnetic", "kind_of_order_is_decided_in_this_method": true, "net_moment_μB_per_formula_unit": 0.0, "formation_energy_with_spin_orbit_eV_per_atom": -2.336, "band_gap_with_spin_orbit_eV": 3.51, "dimensions_of_bonding": 3, "is_polar": false, "nearest_neighbours_Å": {"Ni–F": 1.99, "Sn–F": 2.1}, "neighbours": {"Ni1 and Ni2": "6 F at 1.99 to 2.03 Å [NiF₆ octahedron, angles 80 to 100°]", "Sn": "6 F at 2.10 to 2.71 Å", "F1": "1 Ni at 2.02 Å and 2 Sn at 2.21 and 2.40 Å", "F2": "1 Ni at 2.03 Å and 2 Sn at 2.10 and 2.71 Å", "F3 and F4": "2 Ni at 1.99 to 2.02 Å (131 to 134° apart) and 1 Sn at 2.48 Å"}, "shortest_distances_of_other_pairs_Å": {"Ni–Sn": 3.42, "Sn–Sn": 3.64, "Ni–Ni": 3.68}, "lowest_mixture_of_other_formulas": [{"formula": "NiF2", "space_group": "P4_2/mnm", "share_of_atoms": 0.5, "formation_energy_eV_per_atom": -2.309, "structure_is_from": "the Materials Project"}, {"formula": "SnF2", "space_group": "Pbcn", "share_of_atoms": 0.5, "formation_energy_eV_per_atom": -2.42, "structure_is_from": "our own calculations"}], "energy_above_that_mixture_meV_per_atom": 22}, "structure": {"cell": {"a": 4.989, "b": 5.419, "c": 6.609, "alpha": 73.2, "beta": 70.74, "gamma": 89.8}, "sites": [["Ni", "1a", 0, 0, 0], ["Ni", "1e", 0.5, 0.5, 0], ["Sn", "2i", 0.2326, 0.7323, 0.57], ["F", "2i", 0.0181, 0.9698, 0.3072], ["F", "2i", 0.1855, 0.4514, 0.3014], ["F", "2i", 0.2354, 0.3476, 0.8818], ["F", "2i", 0.3484, 0.8292, 0.8785]], "relaxed_in": "r²SCAN+U (U = 2.4 eV on Ni)", "before_relaxation": {"source": "a calculated one from the Alexandria database", "space_group": "P-1", "cell": {"a": 5.064, "b": 5.513, "c": 6.631, "alpha": 73.28, "beta": 70.37, "gamma": 89.72}, "sites": [["Ni", "1a", 0, 0, 0], ["Ni", "1e", 0.5, 0.5, 0], ["Sn", "2i", 0.2339, 0.7314, 0.5607], ["F", "2i", 0.0215, 0.9695, 0.3062], ["F", "2i", 0.1904, 0.4543, 0.3056], ["F", "2i", 0.2449, 0.3422, 0.8767], ["F", "2i", 0.3468, 0.826, 0.8755]]}}, "notes_on_the_results": {"notes": ["Through its 6 F, each Ni shares edges with 2 Sn, and corners with 4 Ni (Ni–F–Ni 131 to 134°) and 4 Sn. Through its 6 F, Sn shares edges with 2 Ni and 2 Sn, and corners with 4 Ni.", "The SnF₂ in the mixture lies 4 meV per atom below a measured form, which is in space group C2/c (COD 1523455).", "The relaxed crystal is itself among the listed phases, one from Alexandria.", "Occupations of the d shells' natural orbitals, out of 1 for each spin, with U = 2.4 eV on Ni: Ni1, majority 1.00 × 5 and minority 1.00 × 3, 0.10 × 2; Ni2, majority 1.00 × 5 and minority 1.00 × 3, 0.11, 0.09."]}, "run_times": {"relaxation_and_ground_state": ["The learned potential PET-OMat, first guess at the structure, which DFT may not use (12 atoms): 10 s on 4 vCPUs (AMD EPYC).", "r²SCAN+U single point, 10 runs (12 atoms): from 7 s (60 k-points, light settings) to 24 s (72 k-points, spin-polarised) on 4 vCPUs (AMD EPYC), summing to 2.2 min.", "r²SCAN+U single point, 14 runs (spin-polarised): from 8 s (24 atoms, 36 k-points, light settings) to 24 s (24 atoms, 144 k-points) on 16 vCPUs (AMD EPYC), summing to 2.9 min.", "r²SCAN+U relaxation (12 atoms, 72 k-points, spin-polarised, 7 steps): 15 s on 16 vCPUs (AMD EPYC).", "r²SCAN+U single point with band energies, 4 runs (24 atoms, spin-polarised): from 12 s (24 k-points, bands at 13 k-points) to 47 s (144 k-points, bands at 133 k-points) on 16 vCPUs (AMD EPYC), summing to 2.0 min.", "r²SCAN+U+SOC single point with band energies (24 atoms, 24 k-points, bands at 13 k-points): 2.7 min on 16 vCPUs (AMD EPYC).", "Together these used 2.3 vCPU-hours."]}}